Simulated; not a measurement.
{"material": "amorphous Ta₄₀Si₃₉Hf₂₁ oxide", "family": "amorphous high-κ oxides", "design": {"base": "Hf", "second": "Si", "second_percent": 39, "third": "Ta", "third_percent": 40, "fourth": null, "fourth_percent": 0, "nitrogen": 0}, "nominal_atomic_percent": {"Hf": 6.56, "O": 68.75, "Si": 12.19, "Ta": 12.5}, "method": "The learned potential PET-MAD-S 1.6 cooled 6 melts of about 99 atoms (starting temperature 4300 to 4500 K) at 95 to 99 K/ps, with its pressure corrected to DFT's, to 45% of their starting temperature, and then to 300 K in a few ps. r²SCAN+rVV10 then relaxed each glass's atoms and volume at 0 K. Springs kept the hot anions from pairing. So fast a quench leaves more disorder than a real glass has, and the composition may really crystallise or unmix. VASP then calculated the cells in r²SCAN+rVV10 at one k-point, without spin. A cell counts as relaxed if no force is over 0.15 eV/Å. A learned potential proposes how the ions follow a strain or a field, and directions in which it slides are pinned. That can leave one cell's modulus a fifth too high. The moduli are Voigt's averages, an upper bound. Neighbours are counted within 1.32 times the cation's usual distance to its three nearest anions, and their means are over the cations. The mean bond length averages each kind of bond's median. The formation energy is from the elements' crystals and molecules, whose runs had their own cutoff and k-meshes, with no correction. The electrons' responses are plain r²SCAN's. The spectrum is of independent electrons on a finer mesh, with the empty bands raised by HSE06's shift. Tauc's line is fitted where α is 30,000 to 200,000 per cm, and no gap is given where it ends well below the cells' lowest transitions. The index is at 633 nm, from ε∞ in a finite field, with that spectrum's dispersion.", "check_against_measurements": {"summary": "Against measurements on dense films and bulk glasses of oxides and oxynitrides, this method's mean error, and its root-mean-square error in a change, were: density 1% low and 5% (45 cases); Young's modulus 18% low and 21% (29 cases); index 1% high and 3% (34 cases); dielectric constant κ 3% low and 37% (76 cases); Tauc gap 13% low and 23% (31 cases, and 1 with no value). Over amorphous materials of all sorts, they were 1% high and 2% for 50 bond lengths, and 1% high and 13% for 53 coordination numbers. No formation energy or thermal conductivity was compared.", "properties": {"density": {"bar": "met", "least_change_taken_as_resolved": "12%"}, "Young's modulus": {"bar": "missed, with an error in a change of 21% (23% among films), against a bar of 11% and 64% for predicting no change", "least_change_taken_as_resolved": "26%"}, "refractive index": {"bar": "missed, with an error in a change of 4.1% among films, against a bar of 3.5% and 19% for predicting no change", "least_change_taken_as_resolved": "7%"}, "dielectric constant κ": {"bar": "missed, with an error in a change of 37% (45% among films), against a bar of 15% and 90% for predicting no change", "least_change_taken_as_resolved": "57%"}, "Tauc gap": {"bar": "missed, with an error in a change of 23%, against a bar of 9% and 39% for predicting no change", "least_change_taken_as_resolved": "26%"}, "mean bond length": {"bar": "missed, with an error in a change of 2.7% among films, against a bar of 2% and 22% for predicting no change", "least_change_taken_as_resolved": "4%"}, "mean coordination number": {"bar": "missed, with an error in a change of 13% (15% among films), against a bar of 10% and 69% for predicting no change", "least_change_taken_as_resolved": "17%"}}}, "density_g_per_cm3": {"mean": 5.623, "standard_error": 0.064, "cells": 6}, "youngs_modulus_gpa": {"mean": 77.101, "standard_error": 3.198, "cells": 6}, "refractive_index": {"mean": 1.815, "standard_error": 0.012, "cells": 4}, "static_dielectric_constant": {"mean": 9.81, "standard_error": 0.382, "cells": 4}, "tauc_gap_ev": {"mean": 5.181, "standard_error": 0.032, "cells": 4}, "mean_coordination": {"mean": 4.984, "standard_error": 0.031, "cells": 6}, "mean_bond_length_angstrom": {"mean": 1.875, "standard_error": 0.005, "cells": 6}, "formation_energy_ev_per_atom": {"mean": -3.121, "standard_error": 0.007, "cells": 6}, "reuss_lower_bound_on_youngs_modulus_gpa": 63.57, "neighbours": {"Hf": {"O": {"number": 5.795, "median_distance_angstrom": 2.074}}, "O": {"Hf": {"number": 0.555, "median_distance_angstrom": 2.074}, "Si": {"number": 0.708, "median_distance_angstrom": 1.623}, "Ta": {"number": 1.002, "median_distance_angstrom": 1.941}}, "Si": {"O": {"number": 4.0, "median_distance_angstrom": 1.623}}, "Ta": {"O": {"number": 5.514, "median_distance_angstrom": 1.941}}}, "spectrum": {"note": "Near and below the gap it includes the defect states that so fast a quench leaves.", "photon_energy_ev": [4.2, 4.7, 5.2, 5.7, 6.2, 6.7, 7.2, 7.7, 8.2], "epsilon_2": [0.0, 0.001, 0.047, 0.449, 1.654, 2.706, 3.18, 3.216, 3.08]}, "notes_on_the_results": {"remarks": ["HSE06's highest filled and lowest empty levels at Γ, which may be a defect's, lie 5.15, 4.85, 4.90, 4.69 eV apart in the cells. It puts the six levels on each side of the gap 1.11 eV further apart, on average, than r²SCAN does.", "Tauc's line is fitted to the cells' mean r²SCAN spectrum of independent electrons, raised by that much, where α is 30,000 to 200,000 cm⁻¹. α first reaches 10,000 cm⁻¹ at 5.35 eV and 100,000 cm⁻¹ at 5.90 eV.", "The cells' own indices are 1.806, 1.787, 1.843, 1.826, and those cells' mean density is 5.577 g/cm³."]}, "run_times": ["melt and quench on the learned potential PET-MAD-S 1.6 (with VASP's single points, to correct its pressure), 5 runs (96 to 99 atoms): 6,826 to 10,394 s each on 4 vCPUs (AMD EPYC).", "r²SCAN+rVV10 relaxation in VASP, 6 runs (96 to 103 atoms): 428 to 1,414 s each on 16 vCPUs (AMD EPYC, Intel Xeon).", "r²SCAN response to a field in VASP, 4 runs (96 to 99 atoms): 1,934 to 4,274 s each on 16 vCPUs (AMD EPYC, Intel Xeon).", "r²SCAN response to a field in VASP (again, by damped steps, as the Born charges had missed their sum rule), 3 runs (96 to 99 atoms): 1,970 to 4,574 s each on 16 vCPUs (AMD EPYC, Intel Xeon).", "r²SCAN+rVV10 force constants in VASP, 4 runs (96 to 99 atoms): 623 to 1,559 s each on 16 vCPUs (AMD EPYC, Intel Xeon).", "r²SCAN+rVV10 elastic constants in VASP, 6 runs (96 to 103 atoms): 869 to 1,999 s each on 16 vCPUs (AMD EPYC).", "HSE06 levels in VASP, 4 runs (96 to 99 atoms): 191 to 237 s each on 16 vCPUs (AMD EPYC).", "r²SCAN optical spectrum in VASP, 4 runs (96 to 99 atoms): 539 to 787 s each on 16 vCPUs (AMD EPYC, Intel Xeon).", "melt and quench on the learned potential PET-MAD-S 1.6 (103 atoms): 5,336 s on 4 vCPUs (AMD EPYC)."]}